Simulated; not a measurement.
{"formula": "Mo3Fe", "space_group": "Cmmm", "property": "magnetic ground state among collinear orders", "method": {"name": "r²SCAN", "program": "dft", "known_error": "On metals of V to Ni other than oxides and halides in our tests, it told rightly whether a magnet has a net moment or is an antiferromagnet in 82 of 96, made strong magnets' net moments 14% too large on average, and gave moments to 13 of 22 that have no magnetic order. Its competing phases and elements may have used any of our builds. Put on one zero, their energies agreed within 0.13 meV per atom in nine of ten, but about one magnetic run in fifty ended in another state."}, "notes": ["The moments are spins alone, and a site's is that within a sphere whose radius is about 0.4 of its atom's shortest bond.", "A label such as Mo2 counts that element's sites, in the structure's order.", "r²SCAN puts the magnetic metals Cr, Fe and Co too low in energy beside many of their compounds, so one that has been made can seem unstable, most of all where that element is among its competing phases.", "Plain r²SCAN's moments in the antiferromagnetic metals that we tested were about right where the measured ones are large, but 1 to 2 μB too high where those are about 2 μB or less. Plain r²SCAN also gives moments, small or large, to many metals that have no magnetic order."], "caution": "Some of these results are doubtful; see the notes after them.", "values": {"magnetic_order": "antiferromagnetic", "kind_of_order_is_decided_in_this_method": true, "net_moment_μB_per_formula_unit": 0.0, "site_moments_μB": {"Mo2": [0.07, -0.07], "Fe": [2.76, -2.76]}, "list_of_orders": [{"order": "the ground state's order (spins opposed in none of the Fe–Fe pairs at 2.68 Å and all at 8.67 Å)", "energy_meV_per_magnetic_atom": -27}, {"order": "spins opposed in none of the Fe–Fe pairs at 2.68 Å and half at 8.67 Å", "energy_meV_per_magnetic_atom": -14.8}, {"order": "parallel spins", "energy_meV_per_magnetic_atom": 0}, {"order": "spins opposed in 1/4 of the Fe–Fe pairs at 2.68 Å and all at 8.67 Å", "energy_meV_per_magnetic_atom": 81}, {"order": "spins opposed in all of the Fe–Fe pairs at 2.68 Å and none at 8.67 Å", "energy_meV_per_magnetic_atom": 243}]}, "structure": {"cell": {"a": 3.147, "b": 4.322, "c": 8.681}, "sites": [["Mo", "2a", 0, 0, 0], ["Mo", "4l", 0, 0.5, 0.2594], ["Fe", "2d", 0, 0, 0.5]], "relaxed_in": "r²SCAN", "starting_structure": "a calculated one from the Alexandria database"}, "ground_state": {"method": "r²SCAN", "program": "dft", "energy_above_hull_meV_per_atom": 83}, "notes_on_the_results": {"notes": ["By their coarse meshes of k-points, the list's energies can be several meV off.", "Spins are parallel out to 8.64 Å, and opposed in all of the Fe–Fe pairs at 8.68 Å and in all at 9.08 Å. The spins form alternating (001) layers, 8.7 Å apart.", "This is the lowest state found from 12 collinear starts. The list's distances and energies, per Fe, are from rougher runs with fewer k-points, on the structure relaxed from parallel spins. With the two compared states relaxed and with the full k-points, this state lies 25 meV per Fe below parallel spins. The list leaves out further states, from +155 up."]}}